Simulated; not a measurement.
{"material": "amorphous Ga₀.₇La₀.₃O₁.₅ on Si", "family": "amorphous insulators on silicon, germanium and other cubic channels", "design": {"channel": "Si", "host": "Ga", "guest": "La", "share": 0.3, "nitrogen": 0}, "what": "one cell of amorphous Ga₀.₇La₀.₃O₁.₅", "formula": "Ga31La13O66", "method": "Quenched from the melt with the learned potential PET-MAD, which also gave the vibrations, and relaxed with its cell in r²SCAN (our DFT code). The gap with vibrations is from one snapshot, so its difference from the gap at rest is noisy. A gap is at Γ. It passes over one filled level for every 20 anions, and up to as many empty ones that are spread over fewer than ten atoms. The optical permittivity is from r²SCAN in VASP.", "check_against_measurements": {"summary": "This method failed its check, against internal photoemission from one group on 12 channels and photoemission from seven groups on silicon. Between channels, a change in the insulator's conduction edge over the channel's valence edge was 0.68 eV off (root mean square), where 0.5 was allowed and predicting no change gives 0.70. A change of insulator was 0.69 eV off for electrons, against 0.64, and 0.87 for holes, against 0.92. Without silica, both were about twice as far off as predicting no change. Against internal photoemission, the conduction edges of insulators other than silica lay 0.5 eV too low on silicon, on average, and 0.5 eV too high on germanium. Barriers for holes were 0.7 eV too high on average, and Al₂O₃'s and HfO₂'s on silicon 0.9 to 2.3 eV too high. Nine of the alloy channels weren't compared, SiGe among them. The channel's gap, which the barrier for electrons subtracts, is unchecked, as are the density, the permittivity and the bonds.", "properties": {}}, "caveats": ["By our own rule, a cell is partly crystallised if its cations' strongest Bragg peak is over half a perfect crystal's. Glassy ones have 0.15 to 0.4 of it, and some lie between.", "The hybrid's gaps of these glasses can miss those of real films by about 2 eV either way. Silica's is 9.9 eV against a measured 8.9 (Afanas'ev and Stesmans, 2000)."], "quench_ps": 14.1, "partly_crystallised": false, "density_g_cm3": 5.122, "optical_permittivity_zz": 3.472, "gap_ev": {"r2scan": 3.169, "hse06": 4.228, "dielectric_dependent_pbe0": 5.321, "dielectric_dependent_pbe0_with_vibrations": 5.091}, "cations": {"Ga": {"anions_around": 4.161, "median_bond_angstrom": 1.86}, "La": {"anions_around": 6.846, "median_bond_angstrom": 2.493}}, "largest_force_left_ev_angstrom": 0.03, "structure_from_learned_potential": {"lattice_angstrom": [[11.769, 0.0, 0.0], [0.0, 11.769, 0.0], [0.0, 0.0, 11.769]], "sites_fractional": [["O", 0.4081, 0.8739, 0.7634], ["La", 0.1958, 0.8746, 0.7494], ["O", 0.0573, 0.7726, 0.6376], ["O", 0.2305, 0.5647, 0.9712], ["O", 0.2188, 0.0703, 0.8954], ["La", 0.8522, 0.5698, 0.116], ["Ga", 0.3515, 0.1368, 0.9585], ["La", 0.5638, 0.4622, 0.2751], ["Ga", 0.7343, 0.6779, 0.8631], ["O", 0.5597, 0.5147, 0.6775], ["Ga", 0.6028, 0.4559, 0.543], ["O", 0.5138, 0.3573, 0.4694], ["O", 0.6619, 0.3164, 0.8245], ["O", 0.3085, 0.6883, 0.2178], ["O", 0.8775, 0.1546, 0.6369], ["O", 0.4284, 0.5302, 0.1179], ["Ga", 0.0386, 0.446, 0.819], ["O", 0.4418, 0.1284, 0.8326], ["La", 0.8964, 0.8723, 0.9343], ["O", 0.7873, 0.7241, 0.0032], ["Ga", 0.8848, 0.0177, 0.7031], ["Ga", 0.361, 0.3597, 0.4413], ["Ga", 0.514, 0.9722, 0.0977], ["O", 0.7703, 0.0788, 0.2264], ["O", 0.5885, 0.1142, 0.0625], ["O", 0.6899, 0.5997, 0.2211], ["O", 0.4894, 0.8228, 0.1587], ["Ga", 0.0179, 0.4819, 0.367], ["O", 0.7468, 0.3836, 0.5397], ["O", 0.1561, 0.8623, 0.2629], ["La", 0.3713, 0.1637, 0.2518], ["Ga", 0.9956, 0.1657, 0.54], ["O", 0.0117, 0.1146, 0.9876], ["O", 0.1106, 0.8064, 0.9294], ["O", 0.1197, 0.6084, 0.3606], ["La", 0.1431, 0.9742, 0.0738], ["O", 0.5155, 0.0171, 0.2683], ["Ga", 0.5026, 0.8166, 0.8769], ["O", 0.2967, 0.0283, 0.6434], ["O", 0.1275, 0.2303, 0.6012], ["Ga", 0.2433, 0.106, 0.5221], ["O", 0.4412, 0.4648, 0.8843], ["O", 0.0086, 0.4469, 0.5232], ["O", 0.5701, 0.9284, 0.9533], ["Ga", 0.8692, 0.4753, 0.5917], ["Ga", 0.451, 0.3977, 0.0294], ["Ga", 0.8806, 0.891, 0.244], ["Ga", 0.1269, 0.9971, 0.3461], ["O", 0.7077, 0.5241, 0.8842], ["O", 0.5877, 0.5864, 0.4565], ["O", 0.736, 0.8761, 0.302], ["Ga", 0.102, 0.6533, 0.9745], ["O", 0.3253, 0.2104, 0.4462], ["Ga", 0.0762, 0.725, 0.2619], ["Ga", 0.9983, 0.2723, 0.0128], ["O", 0.3135, 0.6607, 0.7309], ["O", 0.9669, 0.9972, 0.3256], ["O", 0.4121, 0.7125, 0.9519], ["La", 0.4966, 0.7093, 0.6171], ["O", 0.9573, 0.9089, 0.1111], ["O", 0.2836, 0.0063, 0.3867], ["O", 0.1141, 0.3454, 0.0901], ["O", 0.6857, 0.2949, 0.3114], ["Ga", 0.0828, 0.1346, 0.8452], ["Ga", 0.9009, 0.7559, 0.6409], ["O", 0.604, 0.7296, 0.7957], ["O", 0.9031, 0.2207, 0.4207], ["O", 0.5986, 0.8419, 0.4998], ["O", 0.8448, 0.6287, 0.5629], ["O", 0.5864, 0.0269, 0.6785], ["La", 0.2321, 0.5027, 0.1827], ["O", 0.5907, 0.3747, 0.09], ["Ga", 0.6733, 0.9612, 0.5647], ["La", 0.3786, 0.8398, 0.3353], ["O", 0.1585, 0.1216, 0.2318], ["O", 0.0643, 0.6412, 0.1283], ["La", 0.7441, 0.6924, 0.3836], ["O", 0.8027, 0.0106, 0.8338], ["O", 0.9419, 0.2347, 0.183], ["O", 0.0555, 0.2912, 0.8584], ["La", 0.6386, 0.1089, 0.8649], ["Ga", 0.5798, 0.4521, 0.8149], ["O", 0.8583, 0.3471, 0.991], ["O", 0.8949, 0.4282, 0.7405], ["Ga", 0.9002, 0.1313, 0.2913], ["O", 0.2649, 0.4484, 0.5218], ["Ga", 0.1424, 0.3812, 0.5926], ["O", 0.8247, 0.9028, 0.6068], ["O", 0.9237, 0.7471, 0.2895], ["O", 0.3687, 0.373, 0.2828], ["O", 0.6921, 0.0866, 0.4596], ["O", 0.0952, 0.0508, 0.4936], ["Ga", 0.4332, 0.0226, 0.7155], ["Ga", 0.6619, 0.0124, 0.319], ["Ga", 0.0922, 0.2657, 0.2227], ["Ga", 0.3409, 0.594, 0.8672], ["O", 0.1228, 0.3719, 0.328], ["Ga", 0.7443, 0.2466, 0.4472], ["O", 0.0348, 0.0087, 0.7605], ["La", 0.7238, 0.2427, 0.1242], ["O", 0.3629, 0.2687, 0.0448], ["O", 0.3579, 0.0294, 0.0805], ["O", 0.994, 0.5508, 0.9233], ["La", 0.1893, 0.6351, 0.5614], ["Ga", 0.796, 0.3933, 0.8559], ["O", 0.3377, 0.7444, 0.5033], ["O", 0.8862, 0.5084, 0.2998], ["Ga", 0.4204, 0.692, 0.1074], ["O", 0.8579, 0.7358, 0.7869], ["O", 0.1424, 0.48, 0.713]]}, "structure_after_r2scan": {"lattice_angstrom": [[11.725, 0.111, -0.001], [0.111, 11.486, 0.083], [-0.001, 0.083, 12.092]], "sites_fractional": [["O", 0.4112, 0.8778, 0.7631], ["La", 0.1991, 0.8714, 0.7572], ["O", 0.0599, 0.7744, 0.6415], ["O", 0.2312, 0.5601, 0.9685], ["O", 0.2202, 0.0648, 0.8976], ["La", 0.8533, 0.5731, 0.1229], ["Ga", 0.3485, 0.1384, 0.9591], ["La", 0.5623, 0.4625, 0.2737], ["Ga", 0.7381, 0.6809, 0.8637], ["O", 0.5561, 0.5162, 0.672], ["Ga", 0.6003, 0.4587, 0.5402], ["O", 0.5162, 0.3565, 0.4671], ["O", 0.6631, 0.3158, 0.8214], ["O", 0.3055, 0.6863, 0.2113], ["O", 0.88, 0.1634, 0.6341], ["O", 0.4284, 0.5286, 0.1139], ["Ga", 0.0395, 0.4496, 0.8161], ["O", 0.4349, 0.135, 0.8322], ["La", 0.8979, 0.8786, 0.9357], ["O", 0.7893, 0.7242, 0.0011], ["Ga", 0.8847, 0.0264, 0.706], ["Ga", 0.3625, 0.3563, 0.4411], ["Ga", 0.5156, 0.9696, 0.0971], ["O", 0.7698, 0.071, 0.2354], ["O", 0.5943, 0.1093, 0.0646], ["O", 0.6919, 0.5981, 0.2232], ["O", 0.4891, 0.8186, 0.1554], ["Ga", 0.0208, 0.4808, 0.3726], ["O", 0.7474, 0.3868, 0.5381], ["O", 0.1563, 0.8601, 0.2586], ["La", 0.3673, 0.1595, 0.2535], ["Ga", 0.9966, 0.1679, 0.5378], ["O", 0.0135, 0.1132, 0.987], ["O", 0.1085, 0.8073, 0.9349], ["O", 0.1201, 0.6101, 0.3635], ["La", 0.1427, 0.971, 0.0763], ["O", 0.5141, 0.0137, 0.2691], ["Ga", 0.5023, 0.8168, 0.8758], ["O", 0.2959, 0.0265, 0.6419], ["O", 0.1304, 0.2248, 0.6009], ["Ga", 0.2428, 0.1003, 0.5188], ["O", 0.4455, 0.4686, 0.8824], ["O", 0.0098, 0.4421, 0.5247], ["O", 0.5674, 0.9272, 0.954], ["Ga", 0.8709, 0.4727, 0.5948], ["Ga", 0.4566, 0.399, 0.0247], ["Ga", 0.8734, 0.8943, 0.2401], ["Ga", 0.1258, 0.9945, 0.3434], ["O", 0.7082, 0.5248, 0.8773], ["O", 0.5879, 0.5902, 0.4517], ["O", 0.7342, 0.8685, 0.3093], ["Ga", 0.1005, 0.6497, 0.9768], ["O", 0.3287, 0.204, 0.4448], ["Ga", 0.0764, 0.7219, 0.2579], ["Ga", 0.0003, 0.274, 0.0086], ["O", 0.3063, 0.6686, 0.7337], ["O", 0.9658, 0.9903, 0.3266], ["O", 0.4048, 0.7173, 0.9497], ["La", 0.4989, 0.7182, 0.6172], ["O", 0.9504, 0.9148, 0.1102], ["O", 0.2825, 0.9987, 0.3853], ["O", 0.1089, 0.3452, 0.0918], ["O", 0.6882, 0.2968, 0.3092], ["Ga", 0.0841, 0.1323, 0.8473], ["Ga", 0.9032, 0.7599, 0.6466], ["O", 0.6041, 0.7286, 0.7968], ["O", 0.9019, 0.2227, 0.4209], ["O", 0.6007, 0.8486, 0.5076], ["O", 0.8483, 0.6317, 0.5688], ["O", 0.5851, 0.0362, 0.6803], ["La", 0.2334, 0.4953, 0.178], ["O", 0.5943, 0.3745, 0.09], ["Ga", 0.6739, 0.9689, 0.5703], ["La", 0.3785, 0.8309, 0.3311], ["O", 0.1578, 0.1188, 0.2305], ["O", 0.067, 0.6349, 0.1281], ["La", 0.7553, 0.6812, 0.3858], ["O", 0.8039, 0.0239, 0.8345], ["O", 0.9365, 0.2303, 0.1862], ["O", 0.0599, 0.2925, 0.8597], ["La", 0.6322, 0.1114, 0.8665], ["Ga", 0.5813, 0.4568, 0.8081], ["O", 0.856, 0.3419, 0.9891], ["O", 0.8955, 0.4287, 0.7414], ["Ga", 0.8972, 0.13, 0.2986], ["O", 0.2658, 0.4446, 0.523], ["Ga", 0.1452, 0.3785, 0.5963], ["O", 0.8252, 0.9104, 0.6136], ["O", 0.9214, 0.7431, 0.2737], ["O", 0.3694, 0.3715, 0.2859], ["O", 0.6892, 0.09, 0.4601], ["O", 0.0945, 0.0515, 0.4858], ["Ga", 0.431, 0.0307, 0.7154], ["Ga", 0.6579, 0.0077, 0.3272], ["Ga", 0.0843, 0.2643, 0.2219], ["Ga", 0.3381, 0.5961, 0.8654], ["O", 0.1229, 0.3693, 0.3233], ["Ga", 0.7424, 0.251, 0.4456], ["O", 0.0337, 0.009, 0.7641], ["La", 0.7267, 0.2373, 0.1253], ["O", 0.3627, 0.273, 0.0418], ["O", 0.3583, 0.0303, 0.0807], ["O", 0.9933, 0.55, 0.9225], ["La", 0.1906, 0.6372, 0.5607], ["Ga", 0.7977, 0.391, 0.8556], ["O", 0.343, 0.738, 0.4991], ["O", 0.887, 0.511, 0.3093], ["Ga", 0.4155, 0.6921, 0.1012], ["O", 0.8597, 0.7423, 0.7891], ["O", 0.1419, 0.4814, 0.7103]]}, "run_times": ["r²SCAN and HSE06 on the channel's crystal in our DFT code (8 atoms): 26 s on 16 vCPUs (Intel Xeon).", "melt, quench and vibrations of the glass with PET-MAD, 6 runs (110 atoms): 2,266 to 2,457 s each on 4 vCPUs (AMD EPYC).", "r²SCAN relaxation of the glass in our DFT code, 6 runs (110 atoms): 172 to 294 s each on 16 vCPUs (AMD EPYC, Intel Xeon).", "levels of the glass in our DFT code, once with HSE06 and twice with dielectric-dependent PBE0, 6 runs (110 atoms): 344 to 837 s each on 16 vCPUs (AMD EPYC, Intel Xeon).", "melt and quench of the insulator on the channel with PET-MAD, 10 runs (229 atoms): 842 to 1,359 s each on 16 vCPUs (AMD EPYC).", "r²SCAN relaxation of the stack in our DFT code, 10 runs (229 atoms): 112 to 418 s each on 16 vCPUs (AMD EPYC, Intel Xeon)."]}